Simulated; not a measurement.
{"formula": "Bi12TiO20", "space_group": "I23", "property": "an insulator's quasiparticle gap, as photoemission measures it", "method": {"name": "G₀W₀, starting from the crystal as relaxed in r²SCAN", "program": "dft", "settings": {"start": "PBE"}, "as_run": ["G₀W₀ from PBE, by the DFT code, on the structure that r²SCAN relaxed in the DFT code, with the screening's full dependence on frequency and without spin–orbit coupling or phonons."], "by_quantity": ["band gap, least direct gap: G₀W₀ from PBE"], "in_general": "One step of many-body perturbation theory corrects a starting functional's band edges for screened exchange and correlation. Excitons, phonons and spin–orbit coupling, which usually lower absorption edges, are left out. Started from r²SCAN it averaged 0.1 eV above 24 simple solids' measured gaps, and started from HSE06 0.3, scattering by 0.2. From r²SCAN, shallow filled d levels left gaps too narrow, by 1.4 eV in CuCl and 0.5 in ZnO, probably partly because our basis is incomplete. The DFT code calculates the quasiparticle levels. Our own scripts extrapolate them in plane waves and k-points, interpolate the corrections onto the crystal's denser bands, and for heavy atoms may estimate spin–orbit coupling from its effect in r²SCAN.", "caveats": ["One step of GW depends on its start. From PBE it usually leaves gaps too narrow, most with shallow filled d levels, or where it more than doubles PBE's gap."]}, "notes": ["G₀W₀ from PBE, by the DFT code, on the structure that r²SCAN relaxed in the DFT code, with the screening's full dependence on frequency and without spin–orbit coupling or phonons."], "values": {"band_gap_by_G₀W₀_from_PBE_in_eV": 3.5, "least_direct_gap_by_G₀W₀_from_PBE_in_eV": 3.91, "excess_of_the_least_direct_gap_over_the_band_gap_by_G₀W₀_from_PBE_in_eV": 0.4}, "structure": {"cell": {"a": 10.216}, "sites": [["Bi", "24f", 0.0159, 0.1769, 0.3189], ["Ti", "2a", 0, 0, 0], ["O", "8c", 0.1932, 0.1932, 0.1932], ["O", "8c", 0.3967, 0.3967, 0.3967], ["O", "24f", 0.0125, 0.3667, 0.7479]], "relaxed_in": "r²SCAN", "starting_structure": "a calculated one from the Materials Project"}, "notes_on_the_results": {"notes": ["Band gap by G₀W₀: 3.50 eV, indirect, from Γ to H. The least direct gap is 3.91 eV, at a point near k = (0.6, 0, 0). Here k is in the reciprocal axes of the conventional cell.", "In PBE, G₀W₀'s two edge states lie 2.46 eV apart. With bare exact exchange in place of PBE's exchange and correlation they would lie 10.1 eV apart, so screening takes back 6.6 eV. The quasiparticles' weights Z are 0.74 at the top and 0.81 at the bottom.", "Convergence: 16 k-points, with the screening and the empty bands cut off at 100 eV, give an unconverged 3.07 eV. Extrapolating the mesh, from 8 and 16 points, changes that by 0.00 eV. Extrapolating the basis, by runs with harder PAW files and cutoffs of up to 260 eV on a coarser mesh, and by a remainder that is fitted to higher cutoffs in small cells, changes it by +0.43 eV. The numerical error is about ±0.10 eV, mostly from the basis.", "Spin–orbit coupling narrows r²SCAN's gap by 0.29 eV."], "on_the_method": {"caveats": ["The numerical error is about ±0.10 eV, mostly from the basis."], "uncertainty_of_the_calculation": {"band gap": "0.1 eV"}}}, "run_times": {"this_calculation": ["G₀W₀@PBE quasiparticle energies with their ground state, 3 runs (33 atoms): from 6.0 min (2×2×2 k-mesh, 1,367 bands, 100 eV screening cutoff) to 28 min (16 k-points, 1,367 bands, 100 eV screening cutoff) on 16 vCPUs (Intel Xeon), summing to 41 min.", "G₀W₀@PBE quasiparticle energies with their ground state, 2 runs (33 atoms, 1 k-point): 96 s (1,367 bands, 100 eV screening cutoff) and 12 min (1,507 bands, 105 eV screening cutoff) on 4 vCPUs (AMD EPYC).", "G₀W₀@PBE quasiparticle energies with their ground state (33 atoms, 1 k-point, 5,280 bands, 260 eV screening cutoff): 13 min on 60 vCPUs (AMD EPYC).", "r²SCAN single point with band energies, 2 runs (33 atoms, 3×3×3 k-mesh): 10 s (bands at 1 k-point) and 17 s (bands at 2 k-points) on 4 vCPUs (AMD EPYC).", "r²SCAN+SOC single point with band energies (33 atoms, 3×3×3 k-mesh, with a search for the band edges over many further k-points): 37 s on 16 vCPUs (AMD EPYC).", "Together these used 25 vCPU-hours."]}}